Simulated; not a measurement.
{"what": "The least recoil energy that knocks O off a surface, as in sputtering and in the ion step of plasma atomic layer etching", "surface": "bare W(110), then modified (added O: 6 in the cell, or 7.1 per nm²)", "kick": "It's given to the O atom, along the outward normal.", "series": "Other records change the material, its ending, the modifier, its coverage, the kicked atoms or the angle.", "method": "Born–Oppenheimer molecular dynamics in plane-wave PAW DFT, with r²SCAN in VASP, a cutoff of 400 eV and no dipole correction. It has a shifted 2×2 mesh, Gaussian smearing of 0.2 eV, whose free energy it follows, and the PAW files O and W.", "search": "The kicked atoms are given one common velocity, and the rest start still, at 0 K. Velocity Verlet moves them on VASP's forces, with no thermostat and a time step that keeps each move under about 0.1 Å. As bonds stretch, the electrons are solved again from spin-polarised starts, and a lower state is taken. A trial near the threshold then goes back to about where that state became the lower. The energy that it still gains is added to the outward motion of the kicked atoms and their ligands. A trial ends once the leading atom has turned back, or has come clear, with whatever it carries, by 2.5 Å more than the covalent radii's sum and at least 4 Å, or by 0.8 Å less once it's over the whole slab and pulled by under 0.2 eV/Å. One that does neither in 1.6 ps or 700 steps, or that nears the slab's next image, counts as not leaving. One that is clear counts as leaving if it has energy to spare. That is its kinetic energy along the normal, less the binding that remains and the numerical drift of the total energy, of which a hot molecule, or one with atoms that weren't kicked, is charged only its rise's share. The binding comes from the slab and the fragment calculated apart, each neutral and as it stands. Kicks are tried until one that takes it off and one that doesn't lie within 6%. That assumes that a stronger kick never does less, which can fail where the atom runs into others or can take them with it. Where that seemed likely, a weaker kick was tried too.", "limits": "This is one site and one direction, and counts only the first flight. What leaves is taken to be neutral, and the electrons stay in their lowest state that was found. Their total spin is free to change, which a real flight may be too quick for, and would then cost more. There are no vibrations, which would spread the threshold, and no spin–orbit coupling, which would lower it for a heavy open-shell atom. It isn't the ion energy at which sputtering begins, since an ion passes on only part of its energy, and that has to be turned outwards.", "check_against_measurements": "Three thresholds in r²SCAN were checked against electron-beam damage. A threshold's largest part is the energy to free an atom, which was checked by 24 elements' cohesive energies, without zero-point or spin–orbit terms. In r²SCAN those are a mean of 0.36 eV (6%) off, and the differences between elements 0.51 eV (25%), of which 94% have the right sign. The three thresholds meet the marks that were set beforehand, but those differences miss theirs, of 20%, so a comparison between elemental solids is rough. Its bonds to other elements weren't checked.", "slab": "W₆₀O₆, over 85 Å². The slab was cut from the bulk crystal, with 5 atomic layers. The lowest 2 are held at the bulk's places. The modified layer is the lowest, in r²SCAN+rVV10 in our DFT code, of those that learned potentials proposed after 11,286 trial structures. A plasma leaves a layer that is less ordered, and often thicker. Its lattice is r²SCAN+rVV10's, from our DFT code. Its free atoms were relaxed in r²SCAN in VASP, to a largest force of 0.03 eV/Å.", "threshold_in_r²SCAN": {"eV": 7.54, "between_eV": [7.368, 7.773], "found": "where the spare energy vanishes, by interpolation", "the_O_leaves_just_above_it_as": "O", "ratio_to_the_frozen_removal_energy": 1.02}, "the_kicked_atoms": {"about": "In r²SCAN, before the kick. Bonds are judged by distance, up to 1.25 times the covalent radii's sum, but none is counted between a compound's cations, and only one for an H on a non-metal. Bader's charges scatter by about 0.1 e between like atoms.", "kicked_mass_Da": 16.0, "depth_of_the_O_under_the_highest_atom_Å": 0.0, "bonds_to_the_rest_Å": {"O–W": [2.05, 2.05, 2.07]}, "Bader_charges_e": {"the_kicked_O": -1.04, "mean_of_the_atoms_that_hold_it": {"W": 0.49}}}, "frozen_removal_energy": {"about": "The energy to take the kicked atoms far away with every atom frozen, theirs and the slab's, as single points on the r²SCAN structure. The slab and the free atoms are each neutral, and each the lowest that a few starting spins led to. The other methods start from r²SCAN's electronic states, and only rVV10 has long-range dispersion. Nothing relaxes, so it's more than a desorption energy.", "eV": {"r²SCAN": 7.36, "r²SCAN+rVV10": 7.47, "PBEsol": 7.93, "RPBE": 6.82}, "the_methods": "agree that it costs energy", "spread_eV": 1.11, "spread_%_of_r²SCAN's": 15.1, "moments_in_r²SCAN_μB": {"free O": 2, "the slab that is left": 0.01}}, "trials_in_r²SCAN": [{"kick_eV": 7.368, "outcome": "O comes clear, but would fall back", "after_fs": 107, "steps_calculated": 49, "highest_rise_Å": 2.94, "kinetic_energy_along_the_normal_eV": 0.03, "binding_that_remains_eV": 0.17, "spare_eV": -0.18, "gained_by_changes_of_spin_state_eV": 0.02, "drift_of_the_total_energy_%_of_the_kick": 0.6}, {"kick_eV": 7.773, "outcome": "O leaves", "after_fs": 70, "steps_calculated": 38, "highest_rise_Å": 2.98, "kinetic_energy_along_the_normal_eV": 0.45, "binding_that_remains_eV": 0.16, "spare_eV": 0.25, "gained_by_changes_of_spin_state_eV": 0.02, "drift_of_the_total_energy_%_of_the_kick": 0.5}, {"kick_eV": 10.6, "outcome": "O leaves", "after_fs": 38, "steps_calculated": 33, "highest_rise_Å": 2.94, "kinetic_energy_along_the_normal_eV": 3.32, "binding_that_remains_eV": 0.17, "spare_eV": 3.12, "gained_by_changes_of_spin_state_eV": 0.41, "drift_of_the_total_energy_%_of_the_kick": 0.4}], "the_slowest_flight_that_left": {"about": "In r²SCAN, after the kick of 7.773 eV. The rise, the kinetic energy and the pull are along the normal, for the centre of mass of the kicked atoms with any ligands that hung on them, less any that have broken away. Their moment is that within the PAW spheres, which hold only part of it.", "columns": ["fs", "rise_Å", "kinetic_energy_eV", "the_cell's_potential_energy_eV", "pull_back_eV_per_Å", "moment_μB"], "rows": [[5.77, 0.54, 6.04, 1.75, 5.31, 0.0], [12.93, 1.06, 3.16, 4.58, 5.11, 0.0], [23.18, 1.58, 1.58, 6.11, 1.86, 1.07], [34.53, 2.02, 0.96, 6.7, 1.07, 1.26], [51.78, 2.53, 0.59, 7.04, 0.41, 1.39]], "hardest_pull_eV_per_Å": 5.62, "at_a_rise_of_Å": 0.71, "as_O_comes_clear": {"angle_from_the_normal_deg": 11, "kinetic_energy_of_its_sideways_motion_eV": 0.02, "kinetic_energy_of_the_slab_eV": 0.16, "largest_move_of_an_atom_of_the_slab_Å": 0.14}}, "least_energy_of_a_particle_that_could_give_the_kick": {"about": "By the kinematics of one elastic head-on collision, from the r²SCAN threshold. They hold only for one direct hit from behind the atom, as by an electron that has crossed a thin foil, and aren't thresholds for a plasma's ions.", "an_ion_eV": {"He": 11.8, "Ne": 7.64, "Ar": 9.23, "Kr": 14.0, "Xe": 19.5}, "an_electron_keV": 52.3}, "tests_of_the_method": {"The frozen removal energy in r²SCAN on a shifted 4×4 mesh": {"eV": 7.39, "difference_eV": 0.03, "difference_%": 0.4}}, "structure": {"about": "In Å, with atoms counted from 0.", "cell": [[10.485, 0.0, 0.0], [-3.813, 8.088, 0.0], [0.0, 0.0, 24.1]], "symbols": ["W", "W", "W", "W", "W", "W", "W", "W", "W", "W", "W", "W", "W", "W", "W", "W", "W", "W", "W", "W", "W", "W", "W", "W", "W", "W", "W", "W", "W", "W", "W", "W", "W", "W", "W", "W", "W", "W", "W", "W", "W", "W", "W", "W", "W", "W", "W", "W", "W", "W", "W", "W", "W", "W", "W", "W", "W", "W", "W", "W", "O", "O", "O", "O", "O", "O"], "positions": [[-0.477, 4.718, 2.0], [0.0, 7.414, 2.0], [1.43, 0.674, 2.0], [1.906, 3.37, 2.0], [2.383, 6.066, 2.0], [4.289, 2.022, 2.0], [4.766, 4.718, 2.0], [5.242, 7.414, 2.0], [6.672, 0.674, 2.0], [7.149, 3.37, 2.0], [-2.86, 6.066, 2.0], [-0.953, 2.022, 2.0], [0.953, 5.392, 4.235], [5.242, 0.0, 4.235], [2.86, 1.348, 4.235], [3.336, 4.044, 4.235], [3.813, 6.74, 4.235], [5.719, 2.696, 4.235], [6.196, 5.392, 4.235], [0.0, 0.0, 4.235], [8.102, 1.348, 4.235], [-1.906, 4.044, 4.235], [-1.43, 6.74, 4.235], [0.477, 2.696, 4.235], [2.388, 6.076, 6.473], [6.677, 0.684, 6.473], [4.295, 2.014, 6.468], [4.772, 4.71, 6.468], [5.248, 7.406, 6.468], [7.154, 3.38, 6.473], [-2.854, 6.076, 6.473], [1.435, 0.684, 6.473], [-0.947, 2.014, 6.468], [-0.471, 4.71, 6.468], [0.006, 7.406, 6.468], [1.911, 3.38, 6.473], [3.82, 6.717, 8.686], [8.109, 1.325, 8.686], [5.72, 2.678, 8.728], [6.197, 5.374, 8.728], [0.001, -0.018, 8.728], [-1.899, 4.021, 8.686], [-1.422, 6.717, 8.686], [2.867, 1.325, 8.686], [0.478, 2.678, 8.728], [0.954, 5.374, 8.728], [5.244, -0.018, 8.728], [3.343, 4.021, 8.686], [5.242, 7.457, 10.93], [-0.953, 2.066, 10.93], [7.203, 3.252, 10.883], [-2.806, 5.948, 10.883], [1.484, 0.556, 10.883], [-0.477, 4.761, 10.93], [0.0, 7.458, 10.93], [4.289, 2.066, 10.93], [1.96, 3.252, 10.883], [2.437, 5.948, 10.883], [6.726, 0.556, 10.883], [4.766, 4.762, 10.929], [5.534, 3.251, 12.076], [0.291, 3.251, 12.076], [6.487, 8.643, 12.076], [6.01, 5.947, 12.076], [5.057, 0.555, 12.076], [0.768, 5.947, 12.076]], "held_atoms": [0, 1, 2, 3, 4, 5, 6, 7, 8, 9, 10, 11, 12, 13, 14, 15, 16, 17, 18, 19, 20, 21, 22, 23], "kicked_atoms": [60], "direction_of_the_kick": [0, 0, 1], "moves_of_over_0.2_Å_by_the_end_of_the_trial_at_7.773_eV": {"O 60": [-0.08, 0.24, 2.98]}}, "run_times": ["r²SCAN relaxation in VASP (66 atoms): 1,039 s on 32 vCPUs (AMD EPYC).", "single point in VASP (r²SCAN), 7 runs (65 to 66 atoms): 324 to 907 s each on 32 vCPUs (AMD EPYC, Intel Xeon).", "single points of a free atom or molecule in VASP, in several spin states (r²SCAN) (1 atoms): 37 s on 16 vCPUs (AMD EPYC).", "a leg of a r²SCAN trajectory in VASP, 7 runs (66 atoms): 3,224 to 4,639 s each on 32 vCPUs (AMD EPYC, Intel Xeon).", "single points in VASP (r²SCAN, r²SCAN+rVV10, PBEsol, RPBE), 2 runs (65 to 66 atoms): 342 to 350 s each on 32 vCPUs (AMD EPYC, Intel Xeon).", "single points of a free atom or molecule in VASP, in several spin states (r²SCAN, r²SCAN+rVV10, PBEsol, RPBE) (1 atoms): 45 s on 16 vCPUs (AMD EPYC).", "r²SCAN single point in VASP, with Bader's charges by critic2 (66 atoms): 303 s on 32 vCPUs (AMD EPYC)."]}